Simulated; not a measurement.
{"formula": "C26H32N8O6S2", "space_group": "P-1", "property": "spin–orbit splittings at the band edges", "method": {"name": "r²SCAN with spin–orbit coupling", "program": "dft", "known_error": "In our tests on 11 semiconductors with no atom heavier than tellurium, r²SCAN's split-off energies were typically 5% under the measured ones (in Carrier and Wei, arXiv:cond-mat/0403409), while its gaps are usually too narrow, and its spin splittings have had only one test against measurement (Sakano et al., arXiv:1205.3005)."}, "notes": ["The bands, and so the gap, were made self-consistent with spin–orbit coupling, with no atom moved.", "The crystal has an inversion, which with time reversal keeps every level twofold, so no band's spins are split.", "Coordinates of k are in the reciprocal axes of the conventional cell.", "The remaining notes are on the crystal's structure and ground state.", "In a crystal of molecules, the gap in r²SCAN+rVV10 was typically 35 to 45% narrower than by G₀W₀ in our tests."], "values": {"r²SCAN_gap_without_the_coupling_eV": 2.81, "r²SCAN_gap_with_the_coupling_eV": 2.82, "valence_top_at": "near k = (0.42, 0, 0.17)", "conduction_bottom_at": "zone-boundary point k = (0, 0, 0.5)", "valence_spin_splitting_meV": 0, "valence_spin_splitting_coefficient_α_eV_Å": 0, "conduction_spin_splitting_meV": 0, "conduction_spin_splitting_coefficient_α_eV_Å": 0}, "structure": {"cell": {"a": 7.655, "b": 8.003, "c": 12.461, "alpha": 91.64, "beta": 95.03, "gamma": 104.96}, "sites": [["C", "2i", 0.0021, 0.2656, 0.3509], ["C", "2i", 0.0453, 0.7376, 0.9772], ["C", "2i", 0.0673, 0.7249, 0.0886], ["C", "2i", 0.0784, 0.9068, 0.6892], ["C", "2i", 0.0907, 0.6089, 0.6619], ["C", "2i", 0.1295, 0.3186, 0.0736], ["C", "2i", 0.2385, 0.3853, 0.9122], ["C", "2i", 0.2495, 0.7745, 0.1514], ["C", "2i", 0.2567, 0.9475, 0.742], ["C", "2i", 0.2674, 0.6522, 0.7137], ["C", "2i", 0.3495, 0.8221, 0.7535], ["C", "2i", 0.3934, 0.8417, 0.4532], ["C", "2i", 0.4216, 0.1378, 0.4868], ["H", "2i", 0.0289, 0.4769, 0.6312], ["H", "2i", 0.051, 0.1534, 0.7044], ["H", "2i", 0.1418, -0.0041, 0.3561], ["H", "2i", 0.1384, 0.2988, 0.3916], ["H", "2i", 0.1594, 0.787, 0.9313], ["H", "2i", 0.1571, 0.3159, 0.1603], ["H", "2i", 0.2584, 0.8823, 0.2094], ["H", "2i", 0.2696, 0.6659, 0.1979], ["H", "2i", 0.287, 0.8054, 0.5084], ["H", "2i", 0.3211, 0.0803, 0.7704], ["H", "2i", 0.358, 0.811, 0.0987], ["H", "2i", 0.3167, 0.1113, 0.543], ["H", "2i", 0.3699, 0.7424, 0.3878], ["H", "2i", 0.4174, 0.2552, 0.4454], ["H", "2i", 0.4877, 0.8551, 0.7916], ["H", "2i", 0.5108, 0.5085, 0.9046], ["O", "2i", 0.2937, 0.3451, 0.6631], ["O", "2i", 0.3832, -0.0003, 0.4054], ["O", "2i", 0.4226, 0.427, 0.2799], ["N", "2i", 0.0112, 0.9696, 0.3227], ["N", "2i", 0.0763, 0.3348, 0.8557], ["N", "2i", 0.2731, 0.3824, 0.0196], ["N", "2i", 0.3896, 0.4473, 0.8583], ["S", "2i", 0.387, 0.4972, 0.7295]], "relaxed_in": "r²SCAN+rVV10", "starting_structure": "a measured one from the Crystallography Open Database"}, "ground_state": {"method": "r²SCAN+rVV10", "program": "dft", "energy_above_hull_meV_per_atom": 222, "magnetic_order": "none"}, "notes_on_the_results": {"notes": ["Without the coupling, neither edge is a threefold level that lies clear of the other bands, so no split-off energy is given."]}, "run_times": {"this_property": ["r²SCAN single point, 2 runs (74 atoms): 11 s (18 k-points) and 34 s (60 k-points) on 16 vCPUs (Intel Xeon).", "r²SCAN single point with band energies, 2 runs (74 atoms, 18 k-points): 30 s (bands at 38 k-points) and 65 s (bands at 65 k-points) on 16 vCPUs (Intel Xeon).", "r²SCAN+SOC single point with band energies (74 atoms, 18 k-points, with a search for the band edges over many further k-points): 41 s on 16 vCPUs (Intel Xeon).", "Together these used 48 vCPU-minutes."]}}